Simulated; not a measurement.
{"formula": "TiIrZn3", "space_group": "P2_1/m", "property": "Mössbauer parameters", "of": {"nucleus": "193Ir"}, "method": {"name": "r²SCAN", "program": "dft", "known_error": "These runs use's own PAW data, which differ from the ground state's."}, "notes": ["Spin–orbit coupling is left out, which can move the gradients at and beside Ir. In our tests it moved some heavy elements' by next to nothing, and Bi's in Bi₂Se₃ by over half."], "structure": {"cell": {"a": 4.661, "b": 4.952, "c": 6.522, "beta": 96.24}, "sites": [["Ti", "2e", 0.1251, 0.25, 0.3749], ["Ir", "2e", 0.6751, 0.25, 0.5455], ["Zn", "2e", 0.9122, 0.25, 0.9244], ["Zn", "4f", 0.3751, 0.0026, 0.8079]], "relaxed_in": "r²SCAN", "starting_structure": "a calculated one from the Alexandria database"}, "values": {"sites": {"Ir": {"isomer_shift_mm_per_s": 1.01, "quadrupole_splitting_mm_per_s": 2.38, "Vzz_1e21_V_per_m2": 15.3, "asymmetry": 0.24, "Vzz_axis": "at 14° to its shortest bond (to Ti)"}}}, "ground_state": {"method": "r²SCAN", "program": "dft", "energy_above_hull_meV_per_atom": 70, "magnetic_order": "none"}, "notes_on_the_results": {"notes": ["The parameters are for atoms at rest. Velocities are for the γ ray of 73 keV. The splitting has the sign of eQVzz, for the ground level's tabulated quadrupole moment Q of +751 mb (Stone, IAEA, INDC(NDS)-0833, 2021).", "By Löwdin's projections in the DFT code, Ir's d orbitals hold 8.26 electrons, and dxy + dx²−y² − (dxz + dyz)/2 − dz² is +0.05, with z along the axis of Vzz. These counts move charge from anions to cations, so they compare only between sites with like neighbours, and to about 0.03 electron. A positive imbalance makes Vzz more positive, but uneven p orbitals, which aren't counted, often outweigh it.", "The isomer shift is against Ir metal, from the density at the nucleus by a straight line that is fitted to the measured shifts of 7 sites. So few sites make the known error itself unsure, and five of them are complex ions, which we calculated in salts of our own choice."]}, "run_times": {"this_property": ["r²SCAN single point with electric field gradients (10 atoms, 2,772 k-points): 84 s on 16 vCPUs (Intel Xeon).", "r²SCAN single point with electric field gradients on a coarser k-mesh as a check (10 atoms, 1,260 k-points): 2.6 min on 4 vCPUs (Intel Xeon).", "r²SCAN single point (10 atoms, 616 k-points): 11 s on 16 vCPUs (AMD EPYC).", "Together these used 36 vCPU-minutes."]}}